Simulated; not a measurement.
{"formula": "Nb2RhIr3", "space_group": "Cmmm", "property": "electric field gradients and quadrupole couplings", "method": {"name": "r²SCAN", "program": "dft", "known_error": "These runs use's own PAW data, which differ from the ground state's."}, "notes": ["The gradients are for atoms at rest. Vzz is the tensor's principal value of largest size. A coupling is the size of eQVzz/h, for the isotope's tabulated quadrupole moment Q (Stone, IAEA, INDC(NDS)-0833, 2021). A site's number counts its element's sites in the structure's order.", "Spin–orbit coupling is left out, which can move the gradients at and beside Ir. In our tests it moved some heavy elements' by next to nothing, and Bi's in Bi₂Se₃ by over half."], "caution": "Some of these results are doubtful; see the notes after them.", "values": {"sites": {"Nb": {"Vzz_1e21_V_per_m2": 1.63, "asymmetry": 0.13, "isotope": "93Nb", "quadrupole_coupling_size_MHz": 12.6, "highest_NQR_line_MHz": 2.1}, "Rh": {"Vzz_1e21_V_per_m2": 1.17, "asymmetry": 0.86}, "Ir1": {"Vzz_1e21_V_per_m2": 2.73, "asymmetry": 0.41, "Vzz_axis": "along c", "isotope": "191Ir", "quadrupole_coupling_size_MHz": 53.9, "highest_NQR_line_MHz": 27.7}, "Ir2": {"Vzz_1e21_V_per_m2": 1.86, "asymmetry": 0.31, "Vzz_axis": "along c", "isotope": "191Ir", "quadrupole_coupling_size_MHz": 36.8, "highest_NQR_line_MHz": 18.7}}}, "structure": {"cell": {"a": 3.93, "b": 12.019, "c": 3.85}, "sites": [["Nb", "4i", 0, 0.3439, 0], ["Rh", "2a", 0, 0, 0], ["Ir", "2c", 0.5, 0, 0.5], ["Ir", "4j", 0, 0.1657, 0.5]], "relaxed_in": "r²SCAN", "starting_structure": "a calculated one from the Alexandria database"}, "ground_state": {"method": "r²SCAN", "program": "dft", "energy_above_hull_meV_per_atom": 3, "magnetic_order": "none"}, "notes_on_the_results": {"notes": ["By Löwdin's projections in the DFT code, Ir1's d orbitals hold 7.92 electrons, and dxy + dx²−y² − (dxz + dyz)/2 − dz² is −0.03, with z along the axis of Vzz; Ir2's d orbitals hold 7.91 electrons, and dxy + dx²−y² − (dxz + dyz)/2 − dz² is −0.06, with z along the axis of Vzz. These counts move charge from anions to cations, so they compare only between sites with like neighbours, and to about 0.03 electron. A positive imbalance makes Vzz more positive, but uneven p orbitals, which aren't counted, often outweigh it.", "The gradient at Ir1 and Ir2 is less sure than the known error says.", "At Nb and Rh, a coarser mesh of k-points may change the gradient by up to a quarter, or by 0.04 × 10²¹ V/m² where it is small.", "Where the asymmetry is near 1, Vzz's sign and axis say little."]}, "run_times": {"this_property": ["r²SCAN single point with electric field gradients (6 atoms, 4,500 k-points): 2.1 min on 4 vCPUs (Intel Xeon).", "r²SCAN single point with electric field gradients on a coarser k-mesh as a check (6 atoms, 2,080 k-points): 69 s on 4 vCPUs (Intel Xeon).", "r²SCAN single point (6 atoms, 972 k-points): 21 s on 4 vCPUs (AMD EPYC).", "Together these used 14 vCPU-minutes."]}}